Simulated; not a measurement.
{"formula": "TlCuBr2F", "space_group": "P4/mmm", "property": "band gap", "method": {"name": "HSE06, without phonons or spin–orbit coupling", "program": "dft", "known_error": "In our tests HSE06 left no gap in two magnets that are measured to have one of about 1 eV or more."}, "notes": ["The calculation keeps the crystal's symmetry, so it could miss a gap that needs orbitals or charges to order, or atoms to pair.", "The remaining notes are on the crystal's structure and ground state.", "r²SCAN binds monovalent Cu in halides too weakly against divalent Cu and the metal, by 0.3 to 0.5 eV for each Cu atom in our tests against measurement. So it makes the real CuCl, CuBr and CuI unstable, and halides with less Cu too stable.", "Without a U, r²SCAN can turn an insulating oxide or halide with moments into a metal.", "r²SCAN can give a metal moments that are too large, or that the real one lacks, and can choose the wrong order."], "structure": {"cell": {"a": 5.356, "c": 3.859}, "sites": [["Tl", "1a", 0, 0, 0], ["Cu", "1d", 0.5, 0.5, 0.5], ["Br", "2e", 0, 0.5, 0.5], ["F", "1c", 0.5, 0.5, 0]], "relaxed_in": "r²SCAN", "starting_structure": "a calculated one from the Alexandria database"}, "values": {"band_gap_eV": 0.0, "sizes_of_the_largest_moments_within_atomic_spheres_μB": {"Cu": 0.75}}, "ground_state": {"method": "r²SCAN", "program": "dft", "energy_above_hull_meV_per_atom": 60, "band_gap_eV": 0.0, "band_gap_with_spin_orbit_eV": 0.0, "magnetic_order": "antiferromagnetic"}, "run_times": {"this_property": ["HSE06 single point with band energies, 2 runs (10 atoms, 64 k-points, bands at 3 k-points, spin-polarised): 41 to 61 s each on 16 vCPUs (Intel Xeon).", "PBEsol+U single point, 2 runs (10 atoms, 18 k-points, spin-polarised): 8 s each on 4 vCPUs (Intel Xeon).", "PBEsol+U search for the lowest filling of the orbitals (10 atoms, 18 k-points, spin-polarised, light settings): 7 s on 4 vCPUs (Intel Xeon).", "Together these used 29 vCPU-minutes."]}}